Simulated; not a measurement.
{"step": "Rh(cod)(Cp)* → Rh(cod)* + (Cp)*", "covered_by": "H*, 16 in the cell, or 10.2 a nm²", "abbreviations": {"cod": "1,5-cyclooctadiene, C8H12", "Cp": "cyclopentadienyl, C5H5"}, "face": "Rh(111)", "about": "Part of a network of reactions for the thermal atomic layer deposition of Rh on itself. The slab was cut from the crystal at rev-vdW-DF2's lattice (a = 3.811 Å), and is 6.6 Å thick, with its lowest 50% of atoms held. In rev-vdW-DF2's tests of this slab with Cl, CO and an adatom, a finer k-mesh than the energies' moved an energy of adsorption by up to 0.01 eV (0.6%), a wider cell (where the site was the same) by 0.04 eV (2.1%), and more held layers by 0.06 eV (3.0%), where the percentages are of those energies' mean size. The clean slab has no moment in rev-vdW-DF2, but r²SCAN+rVV10 has a magnetic state that is 3 meV an atom lower, which isn't used.", "method": "Plane-wave PAW DFT in our DFT code. rev-vdW-DF2 made the structures and vibrations, from starts that learned potentials proposed, and r²SCAN+rVV10, optB88-vdW and RPBE are single points on those structures. optB88-vdW is close kin to rev-vdW-DF2, so their agreement shows little. RPBE has no dispersion, so it binds large fragments too weakly, to the slab and to each other. A star marks what is adsorbed. Energies are electronic, with no zero-point energy unless they say so. PET-MAD ran with D3 dispersion. The slab is Rh100, with its lowest 50 atoms held, in a cell of 1.57 nm² by 27.5 Å, with a dipole correction. Its k-mesh is 2×2 shifted for structures and 3×3 for energies, which are extrapolated from a Gaussian smearing of 0.2 eV. Each energy had a search for lower electronic states. rev-vdW-DF2's also tested for a magnet, and the other methods have spin only where it found one. In a bond or a structure the slab's atoms are marked (s) and the layer's (l), and z is from the slab's highest atom under the layer alone. Atoms count as bonded within 1.22 times the sum of their covalent radii plus 0.1 Å, and hollows of different stacking aren't told apart. Wavenumbers are with the slab held still, so by the reduced mass the stretch of a bond to one of its atoms is too low, by up to about half where that atom is much the lighter. The layer is held still too, so the stretch of a heavy atom's bond to one of its light atoms can be several times too low. The layer's copies are spectators, and whatever the equation names is added to them. Every structure has that same count, which stay whole on the slab but are arranged anew, and its energy is taken against the layer alone, as its own search arranged it, which needn't be the lowest way. What is added can squeeze the spectators into the rest of a small cell, which can cost more than on a wide face at this coverage. Only a metal atom that is added, bare or in a complex, may bond to spectators, and not if one of its ligands is their like. Any other bond to one counts as another species, and so as another step. Whether such a layer would form, or last at a process's temperature, isn't tested here. Each reactant and product is at its lowest found, in a cell of its own with the whole layer. But Rh(cod)(Cp)* was sought by landing the free molecule, so a lower form may lie behind a barrier. A path may pass through such a form, and the values still count from the given one.", "the_layer_alone_in_rev-vdW-DF2": {"copies_by_their_bonds": {"H to 3 Rh": 16}}, "search": "The learned potential PET-MAD began 32 scans, tried tops in 144 further arrangements of the spectators, and refined the lowest. DFT tried 3 of its lowest paths, and a lower one may exist. Moves between sites, of the spectators too, are taken to be faster than the step.", "known_errors": ["Against 15 barriers of small molecules on Ru, Rh, Ir and NiAl, derived from measurements (three are those of functionals that match molecular beams, one of them RPBE), the mean absolute error was 0.41 eV (46% of the mean size) in rev-vdW-DF2, 0.50 (55%) in r²SCAN+rVV10, 0.35 (39%) in optB88-vdW and 0.16 (18%) in RPBE. On average rev-vdW-DF2 put the 7 from the gas 0.56 eV (77%) too low, the 5 splittings on the surface 0.29 eV (31%) too low and the 3 recombinations 0.28 eV (22%) too high. In rev-vdW-DF2, 29 differences between them of over 0.2 eV (0.87 on average) were 58% off, and 86% had the right sign. So rev-vdW-DF2 missed our pass mark (0.2 eV and 25%, with differences under 50% off and 85% right in sign). RPBE met it. Trends between faces are barely tested. No measured case had a halogen, a precursor or a large ligand, or was on Mo or a silicide.", "In all 26 whole reactions that were checked against tabulated enthalpies (of metal halides, carbonyls and RuO₄), all four methods put the way from the gaseous precursor to the film too far uphill, by a mean 1.6 to 1.9 eV a molecule (47% to 57% of the mean size). Their spread doesn't show this error, and how it's shared among the steps is unknown.", "That check is of clean faces. Among spectators only two values were checked, water's binding among O on Ru and CO's barrier to burning among O on Rh (with 0.44 of a layer, against the measured 0.5), and the mean absolute error was 0.18 eV (20% of the mean size) in rev-vdW-DF2, 0.33 (37%) in r²SCAN+rVV10, 0.18 (21%) in optB88-vdW and 0.27 (30%) in RPBE. These are too few for a pass.", "A lower arrangement may exist. A fragment that is no step's reactant has seldom had such a start.", "Of 161 random states and tops on covered faces, a search twice as long from another seed found one lower by over 0.1 eV for 29 (18%), by 1.12 eV at most, and only a higher one for 25. It found one for 1 of the 2 that had none.", "In 14 random cases with no spin in the narrower cells, VASP's r²SCAN+rVV10 gave the saddles' heights over their two ends within 0.008 eV of this program's on average (1.0% of their mean size), and 0.04 eV at worst."], "outcome": "The top is a saddle that was converged on DFT's forces, with a negative curvature along its mode. DFT relaxations from its two sides gave the structures before and after it. Those could stop at 0.05 eV/Å, so either may be a shelf and no true minimum. The saddle's mode hardly changes the reacting Rh–C distance, so it's mainly another motion, such as a turn, a slide or an approach to the slab.", "top_above_the_reactants_eV": {"covered": {"r²SCAN+rVV10": 0.79, "optB88-vdW": 0.68, "RPBE": 0.79}}, "top_above_the_free_molecule_eV": {"covered": {"r²SCAN+rVV10": -1.0, "optB88-vdW": -0.64, "RPBE": 1.22, "signs": "differ, but only by RPBE's"}}, "rates": {"about": "By transition-state theory, at kT/h over the highest in free energy of the top and the two sides, with no tunnelling, diffusion or count of equivalent paths. Where two fragments meet, a constant is per site, and is to be multiplied by both coverages. The adsorbate's atoms vibrate harmonically on a rigid slab, with imaginary modes and those under 50 cm⁻¹ raised to that, which understates the entropy of what is loosely bound. They leave out the layer's own vibrations and the entropy of its arrangements. The products apart have no energy here, so no rise to them is counted.", "°C": [200, 300, 400], "forward": {"rev-vdW-DF2_zero_point_change_to_the_top_eV": -0.03, "rev-vdW-DF2_prefactor_over_the_top_at_300_°C_per_s": "4.0e+12", "log10_rate_constant_per_s": {"rev-vdW-DF2": [5.0, 6.4, 7.3], "r²SCAN+rVV10": [4.6, 6.0, 7.0], "optB88-vdW": [5.7, 6.9, 7.7], "RPBE": [4.5, 5.9, 6.9], "range": [1.2, 1.0, 0.8], "range_without_RPBE": [1.1, 0.9, 0.7]}}, "from_the_gas": {"about": "Of an ideal gas that is trapped at every collision, and then either leaves or takes this step, on 15 sites a nm². It assumes a free way to where the path begins, which may be a ready hole in the layer, so the real chance may be orders of magnitude lower.", "collisions_per_site_and_s_at_10_Pa": [4900.0, 4400.0, 4100.0], "log10_chance_per_collision_if_the_way_in_is_free": {"rev-vdW-DF2": [0.0, -0.2, -0.6], "r²SCAN+rVV10": [0.0, 0.0, 0.0], "optB88-vdW": [0.0, -0.1, -0.5], "RPBE": [-18.2, -15.9, -14.3], "range": [18.2, 15.9, 14.3], "range_without_RPBE": [0.0, 0.2, 0.6]}}}, "in_rev-vdW-DF2": {"apart": {"Rh(cod)(Cp)*": "C to 1 Rh (×5)"}, "along_the_path": {"before": {"eV_against_the_top_on_the_structures_mesh": -0.71, "parting_Rh1–C22_Å": 2.24, "bonded": "C to 1 Rh (×5)"}, "top": {"eV_against_the_top_on_the_structures_mesh": 0.0, "parting_Rh1–C22_Å": 2.39, "bonded": "C to 1 Rh (×5)"}, "after": {"eV_against_the_top_on_the_structures_mesh": -2.45, "parting_Rh1–C22_Å": 4.61, "bonded": "Rh to 3 Rh; C to 1 Rh (×5); Rh to a spectator's H (×3)"}}, "at_the_top": {"bonds_to_the_slab_Å": {"C22–Rh(s)": [2.17], "C24–Rh(s)": [2.18], "C26–Rh(s)": [2.22], "C28–Rh(s)": [2.13], "C30–Rh(s)": [2.19]}, "own_bonds_Å": {"Rh1–C2": 2.13, "Rh1–C4": 2.12, "C2–C4": 1.42, "C4–C6": 1.51, "C6–C9": 1.54, "Rh1–C12": 2.1, "C9–C12": 1.52, "Rh1–C14": 2.08, "C12–C14": 1.43, "C14–C16": 1.51, "C2–C19": 1.52, "C16–C19": 1.54, "Rh1–C22": 2.39, "C22–C24": 1.48, "C24–C26": 1.43, "C26–C28": 1.47, "C22–C30": 1.45, "C28–C30": 1.48}, "bader_charge_e": 0.19, "bader_charges_e": {"Rh1": 0.38, "C2": -0.07, "C4": -0.07, "C6": 0.05, "C9": 0.05, "C12": -0.08, "C14": -0.06, "C16": 0.06, "C19": 0.05, "C22": -0.19, "C24": -0.08, "C26": -0.08, "C28": -0.08, "C30": -0.14}, "work_function_eV": {"the_layer_alone": 5.46, "with_it": 3.88}, "wavenumbers_cm-1": "77i 20 34 36 42 61 123 128 137 162 173 237 262 315 326 352 362 366 385 437 464 488 529 543 585 652 670 731 735 745 762 770 773 779 804 812 817 858 865 874 878 914 920 934 958 961 967 976 987 1020 1034 1056 1065 1137 1151 1165 1194 1209 1216 1218 1245 1270 1278 1282 1313 1314 1317 1340 1347 1355 1412 1422 1437 1441 1449 1466 2734 2903 2905 2952 2958 2963 2964 2966 2984 2991 2993 2994 3007 3012 3045 3082 3095", "to_the_nearest_spectators_Å": ["H5–H(l) 2.24", "H5–H(l) 2.39", "H3–H(l) 2.47"], "structure_Å": "Rh1 0.00 0.00 3.95; C2 -1.48 1.53 3.88; H3 -1.33 2.05 2.93; C4 -2.10 0.25 3.82; H5 -2.38 -0.10 2.82; C6 -2.80 -0.44 4.96; H7 -2.97 -1.48 4.66; H8 -3.81 0.00 5.10; C9 -1.98 -0.39 6.26; H10 -2.23 -1.26 6.88; H11 -2.23 0.50 6.85; C12 -0.49 -0.40 5.95; H13 0.03 -1.33 6.22; C14 0.31 0.78 5.86; H15 1.38 0.67 6.08; C16 -0.22 2.19 5.97; H17 -0.40 2.45 7.03; H18 0.58 2.87 5.62; C19 -1.48 2.41 5.12; H20 -1.52 3.47 4.80; H21 -2.39 2.23 5.70; C22 1.50 -0.14 2.09; H23 0.92 0.80 2.31; C24 2.97 -0.15 2.12; H25 3.56 0.68 2.52; C26 3.40 -1.52 2.10; H27 4.37 -1.86 2.47; C28 2.22 -2.40 2.03; H29 2.21 -3.36 2.56; C30 1.04 -1.52 2.05; H31 0.05 -1.89 2.35; Rh(s) 0.89 -0.63 0.06; Rh(s) 3.60 -0.62 0.08; Rh(s) 2.24 -2.95 -0.03; H(l) -1.76 0.91 0.91; H(l) -3.11 -1.42 0.96; H(l) -0.45 3.26 0.96"}}, "notes": ["The clean face's top is no saddle.", "In RPBE the reactant lies above the free molecule at this structure, so barriers and rates from that state mean little there."], "doubts": ["The barrier to getting through the layer from the gas has no estimate here, and may be what limits this step."], "run_times": ["a search for a fragment's layers with the learned potential PET-MAD (137 atoms): 1,607 s on 16 vCPUs (AMD EPYC).", "anneals by molecular dynamics, and relaxations with a learned potential, and not DFT (116 atoms): 69 s on one shared H100.", "relaxations with a learned potential, and not DFT (116 atoms): 1 s on one shared H100.", "rev-vdW-DF2 relaxation of a slab in our DFT code, 4 runs (116 atoms): 57 to 90 s each on 16 vCPUs (AMD EPYC).", "rev-vdW-DF2 single point on a slab in our DFT code, with a search for lower electronic states, 4 runs (116 to 147 atoms): 74 to 1,314 s each on 16 vCPUs (AMD EPYC, Intel Xeon).", "a search for a fragment's poses with the learned potential PET-MAD (131 atoms): 1,422 s on 16 vCPUs (AMD EPYC).", "a search for a step's saddles with the learned potential PET-MAD, 2 runs (131 to 147 atoms): 4,294 to 8,093 s each on 16 vCPUs (AMD EPYC, Intel Xeon).", "a search for a fragment's poses among spectators with the learned potential PET-MAD (147 atoms): 1,070 s on 16 vCPUs (AMD EPYC).", "rev-vdW-DF2 search for a saddle and its ends in our DFT code, with the learned potential PET-MAD choosing the steps, 2 runs (147 atoms): 3,308 to 19,390 s each on 16 vCPUs (Intel Xeon).", "r²SCAN+rVV10 single point on a slab in our DFT code, with a search for lower electronic states, 2 runs (116 to 147 atoms): 533 to 618 s each on 16 vCPUs (AMD EPYC).", "optB88-vdW single point on a slab in our DFT code, with a search for lower electronic states, 2 runs (116 to 147 atoms): 119 to 274 s each on 16 vCPUs (AMD EPYC, Intel Xeon).", "RPBE single point on a slab in our DFT code, with a search for lower electronic states, 2 runs (116 to 147 atoms): 121 to 202 s each on 16 vCPUs (AMD EPYC, Intel Xeon).", "rev-vdW-DF2 relaxation of a held top in our DFT code, with the learned potential PET-MAD choosing the steps (147 atoms): 185 s on 16 vCPUs (AMD EPYC).", "rev-vdW-DF2 force constants of an adsorbate by finite differences in our DFT code, 6 runs (147 atoms): 1,171 to 3,824 s each on 16 vCPUs (AMD EPYC, Intel Xeon)."]}